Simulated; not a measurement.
{"formula": "YAl3N4", "space_group": "Cm", "property": "a dopant's or impurity's charge states, levels and formation energy", "of": {"defect": "O on N's site", "site": ["N", "2a", 0.5731, 0, 0.2669]}, "series": ["Guests on N's site in YAl3N4 (Cm)", "O on N's site in different crystals"], "results": {"r²SCAN": {"method": {"name": "r²SCAN supercell at one k-point, searched from several starting structures in PBEsol, corrected for its size, and set against HSE06's band edges, with the energies of the states that are stable or nearly so from a larger supercell of 144 atoms", "program": "VASP 6.6.1 for the supercells and the alignment of the band edges, and our DFT code for the host's permittivities, gap in HSE06 and competing phases, with our own scripts for the search, the relaxations and the size correction", "known_error": "As it's run here, 16 levels of single donors were 0.12 eV from measured ones on average, or 39% of their mean depth. It gave no value for 4 more, which may be the harder ones. The tests of the method as it's run here weren't blind: the calculation, and our rules for which values count, were refined after results on those cases had been seen, though nothing was fitted to them. With earlier builds and no larger supercell, a blind test missed our pass mark on 20 donors, whose depths were 0.15 eV from measured ones on average (75% of the mean depth). Formation energies were checked only for 8 interstitial 3d metals in Si, and were 0.43 eV (16%) from measured ones on average, and mostly too low.", "formation_energies": "They are VASP's, all lowered by 0.03 eV, which is our DFT code's difference from it on single points at a charge of +1, each with its own elements. That is because VASP's PAW files here are lighter."}, "values": {"host_band_gap_in_HSE06_eV": 3.71, "stable_charges": [1, 0], "further_charges_may_be_stable": true, "transition_levels": [{"charges": "+1/0", "above_valence_band_eV": null, "below_conduction_band_eV": null}], "formation_energy_with_fermi_level_at_valence_band_top_eV": {"+1": -2.52, "0": null, "-1": 4.62}, "formation_energy_with_fermi_level_in_mid_gap_eV": -0.66, "growth_for_these_energies": {"favours_the_defect": "most", "chemical_potentials_from_elements_at_0_K_eV": {"O": -5.49, "N": -2.46}, "in_equilibrium_with": ["the phases into which the crystal would decompose, in its place", "solid YN from the Materials Project", "solid Y₆ON₅ from Alexandria"]}, "unpaired_electrons": {"+1": 0, "0": 1}}, "bader_charges": {"method": "Bader's partition of r²SCAN's density in our DFT code, on VASP's structures and spins, in units of e. They are usually much smaller than formal charges.", "by_the_cell's_charge": {"+1": {"guest": -1.63, "atom_that_it_replaces": -2.17, "nearest_neighbours": [{"element": "Y", "count": 2, "mean_charge": 1.97, "in_the_perfect_crystal": 1.93}, {"element": "Al", "count": 2, "mean_charge": 2.49, "in_the_perfect_crystal": 2.48}]}}}, "second_code": {"method": "Our DFT code repeated the stable states in r²SCAN as single points on VASP's structures and spins, with its own PAW files and its own energies of the elements. It then searched each for a lower electronic state, with the spin free and the atoms held. The structures, the band edges, any change in a larger supercell and any hydrogen-like estimate are taken from the first calculation, so those aren't checked. For a localised carrier only the closed shell at its structure was repeated, since its energy is taken from that.", "formation_energy_from_the_elements_in_mid_gap": {"VASP_eV": -3.66, "dft_eV": -3.69, "difference_as_percent": -0.8}, "search_by_charge": {"+1": "It found no state more than 0.05 eV lower."}}}, "HSE06": {"method": {"name": "HSE06 supercell at one k-point, with the atoms relaxed from where r²SCAN left them after a search in PBEsol, and corrected for its size, with r²SCAN's changes of energy in a larger supercell of 144 atoms", "program": "Our DFT code, after the semilocal runs in VASP 6.6.1, with our own scripts for the search, the relaxations and the size correction", "known_error": "As it's run here, 19 levels of single donors were 0.10 eV from measured ones on average, or 32% of their mean depth. It gave no value for 1 more, which may be the harder ones. The tests of the method as it's run here weren't blind: the calculation, and our rules for which values count, were refined after results on those cases had been seen, though nothing was fitted to them. With an earlier build of VASP, no larger supercell and the atoms held, a blind test missed our pass mark on 20 donors, whose depths were 0.13 eV from measured ones on average (59% of the mean depth)."}, "values": {"host_band_gap_eV": 3.73, "stable_charges": null, "transition_levels": [{"charges": "+1/-1", "above_valence_band_eV": null, "below_conduction_band_eV": null}]}}, "DD-RSH-CAM": {"method": {"name": "DD-RSH-CAM supercell at one k-point, with the atoms relaxed from where r²SCAN left them after a search in PBEsol, and corrected for its size, with r²SCAN's changes of energy in a larger supercell of 144 atoms", "program": "Our DFT code, after the semilocal runs in VASP 6.6.1, with our own scripts for the search, the relaxations and the size correction", "known_error": "As it's run here, 20 levels of single donors were 0.15 eV from measured ones on average, or 50% of their mean depth, and mostly too deep. The tests of the method as it's run here weren't blind: the calculation, and our rules for which values count, were refined after results on those cases had been seen, though nothing was fitted to them. With an earlier build of VASP, no larger supercell and the atoms held, a blind test missed our pass mark on 17 donors, whose depths were 0.19 eV from measured ones on average (79% of the mean depth)."}, "values": {"host_band_gap_eV": 4.26, "stable_charges": [1, -1], "further_charges_may_be_stable": true, "transition_levels": [{"charges": "+1/-1", "above_valence_band_eV": 3.91, "below_conduction_band_eV": 0.34}]}}}, "agreement": "The functionals r²SCAN and DD-RSH-CAM agree that this defect can turn positive (a donor level), but not on whether it can also turn negative (an acceptor level): in r²SCAN it is stable at a charge of +1 and 0; in DD-RSH-CAM at +1 and −1. A level counts here however deep it is, and needn't dope the crystal. Further charges may be stable in each. The defect has no settled list of charges in HSE06. No level has a value in two of them. Levels that aren't settled in r²SCAN and HSE06 are left out of this comparison, and may differ more. These results aren't independent: the hybrids start from r²SCAN's structures and spins, or from each other's, and try no other charge, and r²SCAN takes HSE06's band edges.", "formation_energy_from_the_elements_in_mid_gap": {"about": "The guest comes from its element at 0 K, and any atom that it replaces returns to its own, so no compound limits their chemical potentials. The Fermi level is in the middle of HSE06's gap, and each method has its own lowest charge there. The elements have r²SCAN's structures and magnetic orders in each method, but for weak moments and moves worth under 0.05 eV, and any change that r²SCAN found in a larger supercell is added in each. Unless it's noted otherwise, the r²SCAN and rev-vdW-DF2 values are VASP's, shifted by our DFT code's difference from it on single points in r²SCAN. The HSE06 value comes from the same code and supercells as its levels, with no dispersion forces. The rev-vdW-DF2 value comes from single points in VASP on r²SCAN's structures and spins, at each charge within 0.5 eV of the lowest in r²SCAN. HSE06's and rev-vdW-DF2's formation energies haven't been checked against measurements.", "r²SCAN": {"program": "VASP, shifted towards our DFT code", "charge": 1, "energy_eV": -3.69}, "HSE06": {"program": "our DFT code", "charge": 1, "energy_eV": -3.61, "by_charge_with_fermi_level_at_valence_band_top_eV": {"+1": -5.47}}, "rev-vdW-DF2": {"program": "VASP, shifted towards our DFT code", "charge": 1, "energy_eV": -3.57}, "agreement": {"on_the_sign": "they agree", "spread_eV": 0.12, "spread_as_percent_of_the_mean_size": 3}}, "explaining_quantities": {"about": "These are for the first supercell, and the charges that came out stable, except those whose energy is only an estimate. Each functional relaxes from the last one's structure, and stops once it's predicted to gain under 8 meV more (16 in r²SCAN, after its first step), so distances may be a few hundredths of an Å off its own minimum, or still the last one's. One k-point can split bonds that should be equal, by as much as 6% for a soft centre in a narrow gap, and so a splitting of that size doesn't show a real distortion. A guest's move off its site may be false too. Orbitals are Kohn–Sham ones at the supercell's one k-point, which misses the band edges, and count from that functional's own valence-band top with no correction for the cell's charge, so they aren't transition levels. The nearest atoms needn't all be bonded.", "host_band_edges_on_r²SCAN's_structure_with_the_mean_potentials_aligned": {"r²SCAN": {"valence_band_top_eV": 0.0, "conduction_band_bottom_eV": 2.99}, "HSE06": {"valence_band_top_eV": -0.67, "conduction_band_bottom_eV": 3.04}}, "host_static_permittivity_in_r²SCAN_principal_values": [9.7, 9.8, 11.6], "r²SCAN": {"moments_and_shares": "within VASP's atomic spheres", "nearest_atoms_of_the_replaced_atom_Å": {"Al": [1.85, 1.86], "Y": [2.13, 2.13]}, "by_charge": {"+1": {"no_atom_moved_in_this_functional": true, "nearest_atoms_Å": {"Al": [1.87, 1.89], "Y": [2.16, 2.16]}, "guest_off_its_site_Å": 0.12, "largest_move_of_a_host_atom_Å": 0.1, "the_cell's_moment_μB": 0, "highest_filled_orbital": {"eV": -0.11, "percent_on_the_guest": 0}, "lowest_empty_orbital": {"eV": 3.53, "percent_on_the_guest": 4}}, "0": {"is_settled": false, "nearest_atoms_Å": {"Al": [1.79, 1.92], "Y": [2.19, 2.19]}, "guest_off_its_site_Å": 0.29, "largest_move_of_a_host_atom_Å": 0.2, "percent_of_the_trapped_carrier_on_the_guest": 6}}}, "HSE06": {"moments_and_shares": "Hirshfeld's and Voronoi's, in our DFT code", "nearest_atoms_of_the_replaced_atom_Å": {"Al": [1.85, 1.86], "Y": [2.12, 2.12]}, "by_charge": {"+1": {"is_settled": false, "nearest_atoms_Å": {"Al": [1.87, 1.9], "Y": [2.15, 2.15]}, "guest_off_its_site_Å": 0.1, "largest_move_of_a_host_atom_Å": 0.1, "the_cell's_moment_μB": 0, "highest_filled_orbital": {"eV": -0.1, "percent_on_the_guest": 0}, "lowest_empty_orbital": {"eV": 4.34, "percent_on_the_guest": 4}}, "-1": {"is_settled": false, "nearest_atoms_Å": {"Al": [1.73, 1.89], "Y": [2.13, 2.13]}, "guest_off_its_site_Å": 1.47, "largest_move_of_a_host_atom_Å": 0.42, "the_cell's_moment_μB": 0, "highest_filled_orbital": {"eV": 2.21, "percent_on_the_guest": 5}, "lowest_empty_orbital": {"eV": 4.54, "percent_on_the_guest": 1}}}}, "DD-RSH-CAM": {"moments_and_shares": "Hirshfeld's and Voronoi's, in our DFT code", "nearest_atoms_of_the_replaced_atom_Å": {"Al": [1.85, 1.86], "Y": [2.12, 2.12]}, "by_charge": {"+1": {"nearest_atoms_Å": {"Al": [1.86, 1.89], "Y": [2.15, 2.15]}, "guest_off_its_site_Å": 0.1, "largest_move_of_a_host_atom_Å": 0.09, "the_cell's_moment_μB": 0, "highest_filled_orbital": {"eV": -0.11, "percent_on_the_guest": 0}, "lowest_empty_orbital": {"eV": 4.98, "percent_on_the_guest": 3}}, "-1": {"nearest_atoms_Å": {"Al": [1.72, 1.88], "Y": [2.13, 2.13]}, "guest_off_its_site_Å": 1.47, "largest_move_of_a_host_atom_Å": 0.42, "the_cell's_moment_μB": 0, "highest_filled_orbital": {"eV": 2.41, "percent_on_the_guest": 5}, "lowest_empty_orbital": {"eV": 5.18, "percent_on_the_guest": 0}}}}}, "structure": {"host": {"relaxed_in": "r²SCAN", "relaxed_by": "our DFT code", "cell": {"a": 11.845, "b": 3.271, "c": 5.736, "beta": 118.34}, "sites": [["Y", "2a", 0, 0, 0], ["Al", "2a", 0.2359, 0, 0.8852], ["Al", "2a", 0.4979, 0, 0.4855], ["Al", "2a", 0.7508, 0, 0.414], ["N", "2a", 0.053, 0, 0.6809], ["N", "2a", 0.3036, 0, 0.2896], ["N", "2a", 0.5731, 0, 0.2669], ["N", "2a", 0.7878, 0, 0.784]], "starting_structure": "an ordered model of a disordered alloy, made by putting other elements into a structure from the Materials Project or the Crystallography Open Database and relaxing it with the learned potential PET-OMat"}, "defect_in_r²SCAN": {"supercell_vectors_Å": [[0.0, -9.812, 0.0], [9.133, 0.0, 5.029], [-8.634, -4.906, 5.067]], "the_16_nearest_atoms_from_the_guest_by_charge_Å": {"+1": [["Al", -1.55, 0.0, 1.05], ["Al", 1.76, 0.0, 0.69], ["Y", -0.16, 1.6, -1.44], ["Y", -0.16, -1.6, -1.44], ["N", 1.12, 0.0, 2.49], ["N", -1.36, 1.63, 1.95], ["N", -1.36, -1.64, 1.96], ["N", 2.62, -1.62, 0.0], ["N", 2.62, 1.63, 0.0], ["N", -3.24, 0.0, 0.0], ["N", -0.03, -3.25, -0.14], ["N", -0.03, 3.25, -0.14], ["Al", 0.24, -1.64, 3.01], ["Al", 0.24, 1.65, 3.01], ["Al", -2.99, 0.0, -2.05], ["N", -2.07, -1.63, -2.54]], "0, not settled": [["Al", 1.67, 0.0, 0.65], ["Al", -1.71, 0.0, 0.87], ["Y", -0.4, 1.55, -1.5], ["Y", -0.4, -1.55, -1.5], ["N", 1.04, 0.0, 2.48], ["N", -1.52, 1.61, 1.85], ["N", -1.52, -1.61, 1.85], ["N", 2.49, 1.63, -0.05], ["N", 2.49, -1.63, -0.05], ["N", -0.21, 3.24, -0.22], ["N", -0.21, -3.24, -0.22], ["Al", 0.08, 1.62, 2.93], ["Al", 0.09, -1.62, 2.93], ["N", -3.55, 0.0, -0.01], ["Al", 1.5, 3.26, 0.54], ["Al", 1.5, -3.27, 0.54]]}}}, "notes": {"on all the methods": ["Charges from +1 to −1 were calculated, in a supercell of 72 atoms whose images lie 9.8 Å apart. There, at one mean-value k-point, away from Γ, VASP relaxed 78 defect structures with PBEsol, and then, with r²SCAN, the best at each charge that the defect held. A relaxation stops, often at its first step in the second functional, once it is predicted to gain under 4 meV more in the first or 8 meV in the second (16 after its first step), and that gain is counted. One that runs out of steps may have up to 50 meV left. The size correction (after Kumagai and Oba) uses a static permittivity of 9.7 to 11.6 by axis. Of the structures in PBEsol, 20 began from random distortions on the reported site, at charges of +1, 0 and −1. Where PBEsol left other forms near the best there, the lowest few were relaxed in r²SCAN too. Last, two in PBEsol began from the best structure of a nearby charge. That stage found no clearly lower state that is counted. Each of three sites of N had its own search through the charges. The numbers here are for the site N3, on which the defect costs least in r²SCAN, to within 0.05 eV, at a charge of 0. Of the four sites that N has, only three were calculated.", "The levels on the other sites are only for information, and are from r²SCAN's energies in the first supercell, counted from HSE06's valence-band top. On N2 it costs 0.48 eV more in mid-gap, and has (+1/−1) at 3.64 eV. On N1 it costs 0.60 eV more in mid-gap, and has (+1/−1) unsettled at 3.63 eV. So a lower state on another site may have been missed.", "Only the nearest neighbours are listed, so longer bonds may be left out.", "An element's sites are numbered in the order in which the structure lists them.", "Every value leaves out spin–orbit coupling, which in r²SCAN hardly changes the host's gap.", "The host was relaxed with its symmetry kept. On a coarser k-mesh that both codes took, VASP's gap with the supercell's PAW files differs from our DFT code's in HSE06 by −0.021 eV (−0.6%), and in DD-RSH-CAM by −0.032 eV (−0.8%).", "DD-RSH-CAM's share of exact exchange comes from the electronic permittivity in r²SCAN, and wasn't made self-consistent. Fitted to the screening in the random-phase approximation on r²SCAN's bands, its inverse range is 1.39 Å⁻¹.", "The search can still miss a lower structure. In 91 settled defects of a random sample, twelve further random starting structures at each charge that they held lowered the least energy at some Fermi level by over 0.1 eV in 11, in r²SCAN's first supercell. The median of those falls was 0.4 eV (17% of the gap), and the largest 1.9 eV. Counting unstable charges too, 27 of 424 states fell by over 0.1 eV. This record's values include no such further random structures.", "To scale any error here, 0.1 eV is 2.7% of this crystal's gap in HSE06. The tests and other runs of ours that the methods' notes cite mostly used earlier builds of the programs."], "on r²SCAN": ["Aligned by the mean electrostatic potential, HSE06's valence-band top lies 0.67 eV below r²SCAN's, and its conduction-band bottom 0.05 eV above r²SCAN's, whose gap is 2.99 eV with the supercell's settings. Unless it is said below, a deep level stays put while those edges move, so its depth changes by that edge's shift.", "With r²SCAN, VASP also relaxed the states that are stable or nearly so in a larger supercell, of 144 atoms whose images lie 12.4 Å apart, and corrected them likewise. That changed their energies by −0.01 eV at +1, −0.04 eV at 0, −0.02 eV at 0 with the electron trapped and −0.12 eV at −1. The results include those changes, while the structures and the relaxation that follows a capture are the first cell's. Any other charge takes the change of the nearest one that was repeated without a trapped carrier. Counting from the valence-band top, the first cell alone gave (+1/0) at 3.37 eV. Not all of that is settled.", "It isn't known whether the defect can turn negative.", "At a charge of +1, it has 2 Al at 1.88 Å and 2 Y at 2.16 Å, where N had 2 Al at 1.85 Å and 2 Y at 2.12 Å. At a charge of 0 the defect has the localised electron. 26% of its orbital is on one Y, with 26% on another Y, 9% on one N and 6% on one O nearby. The first Y's 4 bonds to N, of 2.10 to 3.13 Å, lengthen by between 0.01 and 0.11 Å, and its bond to O, of 2.16 Å, lengthens by 0.04 Å.", "At a charge of −1 it or the atoms near it can rearrange, but the best such structure that was found misses being stable by 0.07 eV where it comes nearest: it has 2 Al at 1.73 to 1.89 Å and 2 Y at 2.12 Å, where N had 2 Al at 1.85 Å and 2 Y at 2.12 Å (of which 1 Al is now 3.42 Å away), and lies 1.5 Å off the site.", "These energies put the crystal 276 meV per atom above its competing phases of other formulas, so it is taken as level with them, which narrows the chemical potentials' range or fixes them.", "The following capture's numbers are only for information, and aren't settled, since the energy of one of its two charges isn't. At a charge of 0 the defect can capture a hole from the valence-band top, which frees 3.36 eV. The atoms then move, by 2.5 amu^½ Å in mass-weighted distance, and give 1.11 eV to phonons, so the emission peaks at 2.25 eV. Of that relaxation, 0.20 eV is the correction for the cell's size, mostly for the ions' polarisation beyond it. The motion and its forces are only those within the cell. By the forces that set off that motion, the phonons' mean energy is 63 meV, and so the Huang–Rhys factor is 17. That makes the band 0.62 eV wide at half its height in the cold, and 0.68 eV at 300 K. The two states' parabolas cross 1.1 eV up, which is the classical barrier to capture without light. Any error in HSE06's gap passes into these energies.", "At a charge of 0 the electron is loosely trapped. In our tests such ones came out up to 1.1 eV deeper than in HSE06, so that charge's energy and levels aren't settled.", "These numbers aren't settled, and are only for information. With the Fermi level at the valence-band top, the formation energy came out at 0.84 eV at a charge of 0. A localised carrier's energy is from an orbital of the distorted cell without it, and moves with its band edge from r²SCAN to HSE06. Counted from the valence-band top, the runs put the level (+1/0) at 3.35 eV.", "N₂ and O₂ are taken as no richer than at 1000 K and 1 bar, and all else is at 0 K. With the Fermi level less than 2.52 eV above the valence-band top its energy is below zero, so it would form until it had pushed the Fermi level back. No growth is in equilibrium with so unstable a crystal. ", "HSE06 often makes so wide a gap too narrow, by a few tenths of an eV or, in the widest, by over 2 eV, so levels may lie further from one edge or both than is given, and one just inside the true gap may be missed. The edges' error also passes into the formation energies of charged states, and of those with a shallow or localised carrier.", "The chemical potentials rest on energies at 0 K in r²SCAN, by our DFT code, of the elements, the host and any competing phases, each relaxed within its symmetry and searched for lower magnetic states in small cells. Those phases were picked from lists of known and predicted crystals by earlier calculations and learned potentials' estimates, so one may have been missed. Unmeasured cells that seem to be only the host with a little of the guest weren't counted.", "The formation energy depends only on the difference between the two chemical potentials, and other pairs may give the same.", "The potentials depend on a compound of which our lists have no measured structure. If it isn't really so stable, the defect would usually cost less."], "on HSE06": ["Our DFT code then relaxed the perfect cell and four of the defect's structures in HSE06, on the same lattice. The perfect cell's atoms moved by up to 0.01 Å, which gained 0.02 eV, and the defect's structures were given the same moves beforehand. The valence-band top and the gap of 3.73 eV are HSE06's by our DFT code for the crystal's own cell, whose atoms were relaxed likewise, but on a k-mesh and with its symmetry kept. That widened the gap by 0.02 eV.", "At each structure's end our DFT code searched for a lower electronic state, with the net spin free. The atoms were held in that search, so it can miss a state that is lower only once they have moved. For the states that count it found none more than 0.03 eV lower.", "With r²SCAN, VASP also relaxed the states that are stable or nearly so in a larger supercell, of 144 atoms whose images lie 12.4 Å apart, and corrected them likewise. That changed their energies by −0.01 eV at +1, −0.02 eV at 0 and −0.12 eV at −1. HSE06 wasn't run in that cell, and its energies at those charges are given the same changes. Any other charge takes the change of the nearest one that was repeated without a trapped carrier. Where its own electron is spread and not trapped, that state takes the change of the one without it.", "As the Fermi level rises through the gap, the defect's charge seems to go from +1 to −1. (+1/−1) isn't settled: at a charge of 0, the study in r²SCAN, with self-interaction taken out, traps its electron, and the hybrid binds it less than that study does, and by under 0.6 eV if at all, starting from a structure from that study. Whatever that state's energy, the charges +1 and −1 cross 3.50 eV above the valence-band top and 0.23 eV below the conduction-band bottom, so the donor level is at least that deep. The charge of −1 may not be stable at all, since the state at a charge of 0 may lie lower.", "Counting from the valence-band top, the study from r²SCAN's energies, in HSE06's gap of 3.71 eV on r²SCAN's structure, has (+1/0) at 3.36 eV. That study's energy at a charge of 0 isn't plain r²SCAN's, whose self-interaction tends to spread a carrier. The trapped electron's energy is taken from its orbital, as calculated in the same structure without that carrier. Not all of that study's levels are settled.", "At a charge of +1, it has 2 Al at 1.89 Å and 2 Y at 2.15 Å, where N had 2 Al at 1.86 Å and 2 Y at 2.12 Å. At a charge of −1, it has 2 Al at 1.73 to 1.89 Å and 2 Y at 2.13 Å, where N had 2 Al at 1.86 Å and 2 Y at 2.12 Å (of which 1 Al is now 3.41 Å away), and lies 1.5 Å off the site.", "The defect's own relaxation in HSE06 gained 0.00 eV at +1 and 0.02 eV at −1. With self-interaction taken out, the study in r²SCAN traps an electron 0.35 eV from the conduction-band bottom, at a charge of 0. Methods can differ by half an eV or more on such a carrier, even on one structure.", "These further numbers aren't settled. A state at a charge of 0 isn't counted, since a carrier is bound less than in r²SCAN with its self-interaction taken out. If it is counted, then by HSE06's own states, at +1, 0 and −1, the metastable (+1/0) lies 0.08 eV below the conduction-band bottom.", "No starting structure put a second electron into the first one's distortion, so a state with two may lie lower than any here, which would deepen its level or add one.", "HSE06 often makes so wide a gap too narrow, by a few tenths of an eV or, in the widest, by over 2 eV, so levels may lie further from one edge or both than is given, and one just inside the true gap may be missed."], "on DD-RSH-CAM": ["Our DFT code then relaxed the perfect cell and four of the defect's structures in DD-RSH-CAM, on the same lattice. The perfect cell's atoms moved by up to 0.01 Å, which gained 0.03 eV, and the defect's structures were given the same moves beforehand. The valence-band top and the gap of 4.26 eV are DD-RSH-CAM's by our DFT code for the crystal's own cell, whose atoms were relaxed likewise, but on a k-mesh and with its symmetry kept. That widened the gap by 0.04 eV. DD-RSH-CAM's share of exact exchange falls from 100% at short range to 20% at long range, which is the inverse of the crystal's electronic permittivity, and is half way between at 0.3 Å.", "At each structure's end our DFT code searched for a lower electronic state, with the net spin free. The atoms were held in that search, so it can miss a state that is lower only once they have moved. For the states that count it found none more than 0.03 eV lower.", "With r²SCAN, VASP also relaxed the states that are stable or nearly so in a larger supercell, of 144 atoms whose images lie 12.4 Å apart, and corrected them likewise. That changed their energies by −0.01 eV at +1, −0.02 eV at 0 and −0.12 eV at −1. DD-RSH-CAM wasn't run in that cell, and its energies at those charges are given the same changes. Any other charge takes the change of the nearest one that was repeated without a trapped carrier. Where its own electron is spread and not trapped, that state takes the change of the one without it.", "As the Fermi level rises through the gap, the defect's charge goes from +1 to −1. (+1/−1) lies 3.91 eV above the valence-band top and 0.34 eV below the conduction-band bottom. It takes more than one electron at once (negative U), and there the charge 0 lies 0.18 eV higher.", "Counting from the valence-band top, the study from r²SCAN's energies, in HSE06's gap of 3.7 eV, has (+1/0) at 3.36 eV. That puts (+1/0) 0.35 eV below HSE06's conduction-band bottom. That study's energy at a charge of 0 isn't plain r²SCAN's, whose self-interaction tends to spread a carrier. The trapped electron's energy is taken from its orbital, as calculated in the same structure without that carrier. Not all of that study's levels are settled.", "At a charge of +1, it has 2 Al at 1.86 to 1.89 Å and 2 Y at 2.15 Å, where N had 2 Al at 1.85 Å and 2 Y at 2.12 Å. At a charge of −1, it has 2 Al at 1.72 to 1.88 Å and 2 Y at 2.13 Å, where N had 2 Al at 1.85 Å and 2 Y at 2.12 Å (of which 1 Al is now 3.43 Å away), and lies 1.5 Å off the site.", "The defect's own relaxation in DD-RSH-CAM gained 0.01 eV at +1, 0.01 eV at 0 and 0.04 eV at −1. With self-interaction taken out, the study in r²SCAN traps an electron 0.35 eV from the conduction-band bottom, at a charge of 0. Methods can differ by half an eV or more on such a carrier, even on one structure.", "The following capture's numbers are only for information, and aren't settled, since one of its two states isn't counted as stable. At a charge of −1 the defect can capture a hole from the valence-band top, which frees 3.73 eV. The atoms then rearrange, by 7.7 amu^½ Å in mass-weighted distance, and give 1.05 eV to phonons, so the emission peaks at 2.68 eV. Of that relaxation, 0.20 eV is the correction for the cell's size, mostly for the ions' polarisation beyond it. The motion and its forces are only those within the cell. An atom moves by 1.5 Å or more, even to the nearest copy of the final structure. Any error in DD-RSH-CAM's gap passes into these energies. So this capture's relaxation probably includes a step from one well to another, which one pair of parabolas doesn't describe, and no phonon energy, Huang–Rhys factor, barrier or width is given. This capture is at the level (0/−1), 3.73 eV above the valence-band top and 0.53 eV below the conduction-band bottom. That isn't among the levels above, since the state at a charge of 0 misses being stable by 0.18 eV where it comes nearest. In that state, with one unpaired electron and 47% of the atoms' spin on two Y, it has 2 Al at 1.83 Å and 2 Y at 2.22 Å, where N had 2 Al at 1.85 Å and 2 Y at 2.12 Å.", "No starting structure put a second electron into the first one's distortion, so a state with two may lie lower than any here, which would deepen its level or add one."]}, "run_times": ["HSE06 single point, with a search for lower states, in our DFT code (72 atoms): 673 s on 8 vCPUs (Intel Xeon).", "HSE06 relaxation, with a search for lower states, in our DFT code, 5 runs (72 atoms): 195 to 1,315 s each on 8 vCPUs (AMD EPYC, Intel Xeon).", "HSE06 band edges of the host in our DFT code, 2 runs (8 atoms): 24 to 88 s each on 16 vCPUs (AMD EPYC, Intel Xeon).", "HSE06 relaxation of the host's own cell in our DFT code (8 atoms): 34 s on 8 vCPUs (AMD EPYC).", "DD-RSH-CAM single point, with a search for lower states, in our DFT code, 2 runs (72 atoms): 502 to 507 s each on 8 vCPUs (AMD EPYC, Intel Xeon).", "DD-RSH-CAM relaxation, with a search for lower states, in our DFT code, 5 runs (72 atoms): 400 to 1,873 s each on 8 vCPUs (Intel Xeon).", "DD-RSH-CAM band edges of the host in our DFT code, 2 runs (8 atoms): 47 to 156 s each on 16 vCPUs (AMD EPYC, Intel Xeon).", "DD-RSH-CAM relaxation of the host's own cell in our DFT code (8 atoms): 42 s on 8 vCPUs (AMD EPYC).", "HSE06 single point of a reference in our DFT code, 2 runs (2 atoms): 6 to 10 s each on 8 vCPUs (AMD EPYC).", "r²SCAN single point, with a search for lower states, in our DFT code, 3 runs (72 atoms): 50 to 68 s each on 8 vCPUs (AMD EPYC, Intel Xeon).", "r²SCAN single point of a reference in our DFT code, 2 runs (2 atoms): 3 to 9 s each on 8 vCPUs (AMD EPYC)."]}